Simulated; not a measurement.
{"formula": "Rb3Tl3PuBr8", "space_group": "R-3m", "property": "band gap", "method": {"name": "HSE06, without phonons or spin–orbit coupling", "program": "dft", "known_error": "We have no test on such magnets, and in our tests on four magnetic dioxides of actinides HSE06 missed the measured gap by 0.3 eV on average."}, "notes": ["The least direct gap is taken within one spin.", "Spin–orbit coupling, which is left out, may narrow this gap.", "In our tests on 202 insulators with thallium, it took 0.15 eV off the gap in the median, and up to 1.0.", "HSE06 with spin–orbit coupling isn't set up here for magnets.", "Coordinates of k are in the reciprocal axes of the conventional cell.", "The remaining notes are on the crystal's structure and ground state.", "A partly filled 5f shell has several states in r²SCAN, and a calculation can end in one that is up to 0.1 eV per atom above the lowest, with another gap and another ranking of the magnetic orders.", "r²SCAN puts the filled 5f levels of plutonium too high and the empty ones too low, so the real gap may be much wider than r²SCAN's, as it was by 1.5 to 2 eV in our tests of three dioxides.", "r²SCAN+rVV10 can choose the wrong magnetic order, or give one to a crystal that really has none."], "caution": "The crystal's structure or ground state is in some doubt; see the notes after the results.", "values": {"band_gap_eV": 1.08, "gap_type": "between opposite spins", "valence_top_at": "zone-boundary point k = (0.5, 0, 0.5)", "conduction_bottom_at": "zone-boundary point k = (0, 0, 1.5)", "least_direct_gap_eV": 1.1, "least_direct_gap_at": "zone-boundary point k = (0, 0, 1.5)", "band_gap_with_spin_orbit_eV": null}, "structure": {"cell": {"a": 9.344, "c": 23.826}, "sites": [["Rb", "9d", 0.5, 0, 0.5], ["Tl", "9e", 0.5, 0, 0], ["Pu", "3a", 0, 0, 0], ["Br", "6c", 0, 0, 0.2519], ["Br", "18h", 0.1515, 0.8485, 0.0737]], "relaxed_in": "r²SCAN+rVV10", "starting_structure": "a calculated one from the Alexandria database"}, "ground_state": {"method": "r²SCAN+rVV10", "program": "dft", "energy_above_hull_meV_per_atom": 97, "band_gap_eV": 0.1, "band_gap_with_spin_orbit_eV": 0.0, "magnetic_order": "ferromagnetic", "kind_of_order_is_decided_in_this_method": false}, "notes_on_the_results": {"notes": ["The valence top is in the majority spin, and the conduction bottom in the other.", "The remaining notes are on the crystal's structure and ground state.", "The ground state's moments on plutonium are the spins alone, without the orbital moments that spin–orbit coupling brings. The real moments on plutonium, and their order, may be quite different, or they may vanish.", "A distortion to a lower symmetry strains the crystal by up to 0.6%, which is averaged out in the structure that is given."]}, "run_times": {"this_property": ["HSE06 single point with band energies, 2 runs (15 atoms, 16 k-points, bands at 3 k-points, spin-polarised): 4.2 to 5.5 min each on 32 vCPUs (Intel Xeon).", "PBEsol+U single point, 2 runs (15 atoms, 6 k-points, spin-polarised): 26 to 48 s each on 4 vCPUs (Intel Xeon).", "PBEsol+U search for the lowest filling of the orbitals (15 atoms, 6 k-points, spin-polarised, light settings): 96 s on 4 vCPUs (Intel Xeon).", "Together these used 5.4 vCPU-hours."]}}